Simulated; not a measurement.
{"material": "amorphous SiO₂/largely crystalline HfO₂ with an oxide layer of 50% Ca and 50% Ta", "family": "dipole layers between amorphous silica and largely crystalline hafnia", "design": {"dopant": "Ta", "codopant": "Ca", "share": 50}, "added_cations_1e14_per_cm2": {"Ca": 3.63, "Ta": 3.63}, "method": "Learned potentials made this structure. NEP89 quenched the two films, and PET-MAD relaxed them, and then, with every mass set to 25 u, melted the middle of the stack at 5000 K, held it at 3200 K for 4.5 ps, cooled it to 1400 K in 9 ps and then to 100 K, and relaxed it. r²SCAN at 500 eV (PAW, Γ point, dipole correction) then relaxed it for up to 12 steps, towards 0.12 eV/Å. Atoms tagged 0 stayed where the potentials put them, and those tagged 2 moved as one body. The undoped stacks' and crystalline oxides' values were calculated beforehand in the DFT code, with the same PAW files. A threshold shift is the vacuum step of a blank, which is the same stack with a layer of HfO₂, less this stack's.", "check_against_measurements": "This method missed its check: for six elements, differences between mean shifts were 0.32 V off, where 0.25 was allowed and predicting no change gives 0.44. That supports a large change's direction, and not its size. The other quantities are unchecked. No measured shift was compared for Ca.", "limits": "There is no silicon channel, gate metal or fixed charge, and the layer was put at the interface by hand. The potentials have no explicit long-range electrostatics. PET-MAD's energies favour large dipoles more than r²SCAN's do, so it probably exaggerates differences between layers. The slab's free faces can set its gap. The melt's height is fixed by an assumed volume for each oxide, which the added thickness mostly repeats.", "note": "This is one small glass. Its step scatters from glass to glass by 0.6 to 1.2 V, depending on the layer, so only the mean of many is a prediction. A state's shares are as the DFT code divides it among the atoms, and another division would give other shares.", "zero_of_the_shifts": "The blank only adds HfO₂ to HfO₂, which should shift nothing, yet its vacuum step lies 0.26 ± 0.05 V from that of the stack with no layer, for an unknown cause. So the zero of these shifts is unsure by about that much, and those from the blank were mostly more negative than the measured ones.", "threshold_shift_of_all_cells_V": {"mean": -0.554, "standard_error": 0.076, "cells": 128, "mean_from_the_stack_with_no_layer": -0.289}, "r2SCAN": {"vacuum_step_hafnia_less_silica_eV": 0.27, "slab_gap_eV": 3.92, "highest_filled_state_shares": {"O": 0.95, "Si": 0.0, "Hf": 0.04, "Ca": 0.0, "Ta": 0.0}, "lowest_empty_state_shares": {"O": 0.69, "Si": 0.27, "Hf": 0.0, "Ca": 0.03, "Ta": 0.0}, "threshold_shift_V": -1.186, "largest_force_left_eV_per_angstrom": 0.089, "dopants": {"Ca": {"effective_coordination_number": 3.94, "oxygen_bond_angstrom": 2.286, "share_of_its_oxygens_on_Si": 0.71, "share_of_its_oxygens_on_Hf": 0.47}, "Ta": {"effective_coordination_number": 5.02, "oxygen_bond_angstrom": 1.933, "share_of_its_oxygens_on_Si": 0.3, "share_of_its_oxygens_on_Hf": 0.65}}, "Si_O_Si_bridges": 40, "oxygens_on_one_Si": 15, "O_O_bonds": 0}, "structure_from_the_learned_potentials": {"cell_angstrom": [10.5, 10.5, 30.0], "elements": "O O O O O O O O O O Si O O Si O Si O Si Si Si O O Si O Si Si O O O O O O O O O Si Si Si Si O O O O Si Si Si Si O O O O O O Si O Si Si Si O Si Si O O O Si O O O O O O O O O Hf O O Hf O O O O Hf Hf O Hf Hf O O O O O O O Hf Hf Hf O O O Hf O O O O Hf O O O O O Hf Hf O O O O Hf O O O Hf Hf O O Hf Hf O O O Hf O Hf O O Hf Hf O Hf O Hf O O O Ca O O O Ta O O Ca Ca O O Ta O O O O Ta O O Ca O Ta", "tags": "1111110101100110011011001100011111101000000011001010110101000101010000002122121222221111211211111221122111122212122222112121221122222111112122111111111111111111111111", "positions_angstrom": [[2.062, 7.294, 11.917], [4.386, 7.144, 13.298], [9.437, 10.029, 11.248], [1.168, 0.534, 10.316], [9.734, 4.981, 11.541], [9.673, 5.201, 14.129], [4.453, 9.65, 7.09], [0.217, 7.854, 15.272], [8.537, 1.467, 6.642], [8.292, 7.087, 10.934], [3.283, 6.383, 12.286], [7.376, 3.233, 5.329], [0.946, 4.693, 7.33], [2.94, 4.893, 14.794], [5.999, 0.252, 10.987], [6.876, 3.673, 9.252], [5.668, 2.308, 6.854], [5.783, 9.338, 11.78], [0.519, 2.005, 10.086], [7.638, 4.477, 6.37], [7.485, 4.712, 10.278], [6.999, 2.116, 9.765], [7.037, 1.801, 6.114], [3.736, 7.984, 9.149], [0.446, 2.951, 15.004], [10.285, 10.154, 9.952], [4.227, 7.091, 6.743], [0.634, 2.072, 6.922], [2.06, 8.692, 7.224], [9.37, 7.912, 13.238], [2.992, 5.015, 13.147], [4.185, 5.988, 10.93], [7.169, 9.062, 12.532], [10.445, 2.932, 13.451], [7.913, 3.453, 12.949], [10.15, 5.696, 7.354], [8.007, 7.631, 12.47], [1.544, 3.213, 7.66], [5.978, 0.838, 9.501], [6.539, 0.26, 5.737], [0.088, 8.867, 9.056], [5.784, 6.479, 8.719], [7.687, 3.846, 7.868], [4.573, 2.698, 7.98], [4.091, 8.618, 13.931], [4.822, 7.056, 9.906], [0.469, 8.68, 7.474], [9.09, 5.178, 6.229], [5.656, 8.14, 10.746], [5.279, 3.87, 8.894], [4.546, 9.656, 12.748], [10.352, 9.984, 6.698], [9.832, 2.496, 10.914], [0.852, 0.618, 16.785], [9.738, 0.863, 8.829], [9.384, 4.149, 12.949], [5.798, 6.813, 7.112], [8.834, 5.652, 10.377], [4.536, 1.378, 8.935], [9.944, 0.983, 7.228], [3.575, 8.362, 7.56], [4.965, 8.955, 15.247], [6.461, 5.6, 6.283], [1.683, 3.955, 15.29], [6.073, 9.755, 6.953], [4.252, 4.168, 15.36], [9.519, 5.755, 8.847], [6.605, 8.215, 6.801], [3.15, 3.108, 7.319], [6.627, 10.364, 8.369], [1.504, 2.949, 9.247], [10.481, 7.232, 6.957], [4.639, 1.391, 22.854], [6.217, 7.85, 17.711], [1.137, 8.112, 24.244], [1.134, 9.366, 22.66], [9.429, 6.14, 16.939], [6.385, 5.528, 23.143], [8.026, 0.214, 19.023], [1.139, 6.64, 22.856], [6.385, 4.153, 24.614], [8.133, 9.368, 22.661], [9.886, 5.529, 23.143], [4.638, 2.86, 24.245], [1.145, 7.222, 17.74], [1.186, 4.284, 20.34], [1.064, 1.135, 20.075], [9.817, 5.269, 21.058], [8.136, 6.643, 22.853], [9.792, 7.949, 20.686], [6.644, 2.892, 20.668], [1.139, 4.115, 22.664], [6.417, 8.282, 20.481], [6.568, 0.032, 16.908], [2.88, 6.486, 18.822], [1.293, 8.539, 20.748], [4.689, 4.042, 20.465], [2.888, 1.713, 24.671], [2.886, 4.154, 24.622], [10.183, 2.672, 20.478], [8.518, 3.834, 20.392], [9.882, 1.714, 24.671], [2.888, 6.964, 24.671], [6.217, 5.393, 21.025], [2.36, 2.636, 20.419], [8.925, 6.806, 15.019], [2.281, 4.625, 18.543], [6.386, 9.404, 24.619], [8.137, 1.396, 22.845], [4.636, 6.643, 22.852], [3.33, 7.954, 20.261], [9.884, 0.278, 23.144], [6.401, 6.619, 19.408], [6.385, 6.962, 24.67], [9.886, 6.964, 24.669], [4.642, 9.367, 22.658], [4.633, 4.116, 22.662], [2.886, 0.278, 23.143], [9.786, 0.151, 16.807], [9.911, 0.111, 21.089], [1.135, 1.391, 22.86], [4.596, 9.506, 20.579], [4.638, 8.112, 24.243], [4.794, 10.291, 18.713], [2.887, 9.405, 24.612], [8.136, 2.862, 24.24], [6.414, 1.538, 19.227], [1.832, 9.859, 16.633], [8.136, 4.12, 22.658], [6.391, 1.711, 24.668], [8.135, 8.113, 24.245], [9.885, 4.156, 24.615], [6.389, 0.276, 23.143], [3.043, 5.178, 21.013], [1.033, 9.718, 19.296], [9.939, 6.617, 18.948], [8.352, 9.372, 20.514], [3.573, 7.985, 17.432], [1.136, 2.864, 24.248], [4.769, 5.586, 18.942], [2.887, 5.526, 23.148], [9.881, 9.405, 24.616], [1.217, 6.547, 20.039], [4.78, 2.691, 18.895], [3.138, 3.041, 17.32], [2.795, 10.473, 21.046], [1.053, 1.486, 15.4], [8.076, 8.512, 15.817], [5.097, 9.134, 17.139], [7.32, 6.58, 13.509], [7.858, 2.985, 18.404], [6.212, 4.712, 14.161], [8.209, 1.397, 11.934], [9.753, 3.206, 16.086], [2.56, 8.842, 14.329], [8.255, 9.66, 17.236], [10.146, 4.507, 18.731], [1.28, 1.572, 18.035], [6.261, 0.276, 20.958], [7.455, 4.909, 16.0], [1.822, 7.985, 16.107], [2.663, 6.348, 15.468], [8.649, 8.309, 18.575], [0.811, 8.758, 12.872], [8.01, 5.55, 19.048], [8.719, 4.301, 17.218]]}, "structure_after_r2SCAN": {"cell_angstrom": [10.5, 10.5, 30.0], "elements": "O O O O O O O O O O Si O O Si O Si O Si Si Si O O Si O Si Si O O O O O O O O O Si Si Si Si O O O O Si Si Si Si O O O O O O Si O Si Si Si O Si Si O O O Si O O O O O O O O O Hf O O Hf O O O O Hf Hf O Hf Hf O O O O O O O Hf Hf Hf O O O Hf O O O O Hf O O O O O Hf Hf O O O O Hf O O O Hf Hf O O Hf Hf O O O Hf O Hf O O Hf Hf O Hf O Hf O O O Ca O O O Ta O O Ca Ca O O Ta O O O O Ta O O Ca O Ta", "tags": "1111110101100110011011001100011111101000000011001010110101000101010000002122121222221111211211111221122111122212122222112121221122222111112122111111111111111111111111", "positions_angstrom": [[2.252, 7.091, 12.083], [4.672, 7.26, 13.307], [9.353, 10.056, 11.205], [1.159, 0.507, 10.316], [9.86, 4.963, 11.492], [10.014, 5.266, 14.058], [4.453, 9.65, 7.09], [0.541, 7.807, 15.203], [8.537, 1.467, 6.642], [8.328, 7.033, 10.989], [3.596, 6.352, 12.407], [7.376, 3.233, 5.329], [0.946, 4.693, 7.33], [3.33, 4.851, 14.919], [6.134, 0.278, 10.989], [6.876, 3.673, 9.252], [5.668, 2.308, 6.854], [5.889, 9.348, 11.744], [0.551, 1.993, 10.109], [7.638, 4.477, 6.37], [7.532, 4.668, 10.296], [7.0, 2.12, 9.73], [7.037, 1.801, 6.114], [3.736, 7.984, 9.149], [0.775, 2.943, 14.966], [10.252, 10.153, 9.95], [4.227, 7.091, 6.743], [0.634, 2.072, 6.922], [2.06, 8.692, 7.224], [9.489, 7.942, 13.242], [3.542, 4.963, 13.278], [4.398, 6.024, 10.98], [7.196, 8.962, 12.567], [10.766, 2.985, 13.416], [8.19, 3.453, 13.057], [10.15, 5.696, 7.354], [8.112, 7.586, 12.539], [1.544, 3.213, 7.66], [5.978, 0.838, 9.501], [6.539, 0.26, 5.737], [0.088, 8.867, 9.056], [5.784, 6.479, 8.719], [7.687, 3.846, 7.868], [4.573, 2.698, 7.98], [4.328, 8.733, 13.92], [4.876, 7.109, 9.905], [0.469, 8.68, 7.474], [9.09, 5.178, 6.229], [5.734, 8.263, 10.603], [5.279, 3.87, 8.894], [4.629, 9.729, 12.66], [10.352, 9.984, 6.698], [9.869, 2.492, 10.934], [1.101, 0.605, 16.746], [9.738, 0.863, 8.829], [9.654, 4.16, 12.951], [5.798, 6.813, 7.112], [8.878, 5.62, 10.396], [4.536, 1.378, 8.935], [9.944, 0.983, 7.228], [3.575, 8.362, 7.56], [5.218, 9.21, 15.173], [6.461, 5.6, 6.283], [2.082, 3.847, 15.265], [6.073, 9.755, 6.953], [4.617, 4.169, 15.581], [9.519, 5.755, 8.847], [6.605, 8.215, 6.801], [3.15, 3.108, 7.319], [6.627, 10.364, 8.369], [1.504, 2.949, 9.247], [10.481, 7.232, 6.957], [5.097, 1.649, 22.844], [6.584, 8.202, 17.721], [1.595, 8.37, 24.234], [1.592, 9.624, 22.651], [9.86, 6.24, 16.968], [6.844, 5.786, 23.134], [8.302, 0.257, 18.981], [1.597, 6.899, 22.846], [6.843, 4.411, 24.604], [8.591, 9.626, 22.651], [10.344, 5.787, 23.134], [5.097, 3.119, 24.236], [1.524, 7.34, 17.763], [1.653, 4.459, 20.342], [1.423, 1.283, 20.015], [10.269, 5.511, 21.029], [8.594, 6.902, 22.844], [10.261, 8.155, 20.693], [7.098, 3.144, 20.739], [1.598, 4.373, 22.654], [6.843, 8.52, 20.512], [6.911, 0.152, 16.748], [3.355, 6.682, 18.822], [1.771, 8.701, 20.784], [5.243, 4.366, 20.459], [3.346, 1.971, 24.662], [3.344, 4.412, 24.612], [10.608, 2.879, 20.536], [8.972, 4.041, 20.468], [10.34, 1.972, 24.661], [3.346, 7.222, 24.662], [6.738, 5.69, 21.015], [2.726, 2.772, 20.207], [9.19, 6.772, 15.06], [2.778, 4.836, 18.546], [6.844, 9.662, 24.609], [8.595, 1.654, 22.835], [5.095, 6.901, 22.842], [3.799, 8.163, 20.253], [10.342, 0.536, 23.135], [6.956, 6.907, 19.366], [6.843, 7.22, 24.661], [10.344, 7.222, 24.66], [5.101, 9.625, 22.649], [5.092, 4.374, 22.653], [3.344, 0.536, 23.134], [10.065, 0.059, 16.85], [10.298, 0.341, 21.059], [1.594, 1.649, 22.851], [5.02, 9.743, 20.566], [5.096, 8.37, 24.234], [5.09, 10.51, 18.653], [3.345, 9.663, 24.603], [8.595, 3.12, 24.23], [6.886, 1.794, 19.299], [2.127, 9.876, 16.614], [8.595, 4.378, 22.648], [6.849, 1.969, 24.658], [8.594, 8.371, 24.235], [10.343, 4.414, 24.605], [6.847, 0.534, 23.133], [3.522, 5.352, 20.998], [1.458, 9.844, 19.317], [10.386, 6.757, 18.999], [8.793, 9.53, 20.528], [3.967, 8.079, 17.339], [1.595, 3.122, 24.238], [5.297, 5.893, 18.945], [3.346, 5.784, 23.138], [10.34, 9.664, 24.606], [1.693, 6.725, 20.052], [5.281, 2.946, 18.948], [3.484, 3.068, 17.548], [3.23, 10.692, 21.032], [1.202, 1.41, 15.313], [8.398, 8.5, 15.808], [5.362, 9.387, 17.089], [7.519, 6.506, 13.595], [8.36, 3.092, 18.485], [6.551, 4.622, 14.354], [8.251, 1.433, 11.971], [10.141, 3.31, 16.079], [2.795, 8.857, 14.321], [8.465, 9.641, 17.239], [10.659, 4.654, 18.721], [1.531, 1.625, 17.947], [6.648, 0.538, 20.958], [7.912, 5.047, 16.056], [2.121, 7.991, 16.084], [2.97, 6.32, 15.513], [8.905, 8.294, 18.66], [1.01, 8.593, 12.962], [8.46, 5.639, 19.054], [9.203, 4.415, 17.287]]}, "run_times": ["melt and quench of 2 cells with the learned potential PET-MAD, 64 runs (166 atoms): 2,098 to 5,606 s each on 4 vCPUs (AMD EPYC, Intel Xeon).", "r²SCAN relaxation, 128 runs (166 atoms): 123 to 838 s each on 16 vCPUs (AMD EPYC, Intel Xeon).", "HSE06 single point, 4 runs (166 atoms): 647 to 908 s each on 16 vCPUs (AMD EPYC, Intel Xeon)."]}